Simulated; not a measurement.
{"formula": "LaSi2P6", "space_group": "Cmc2_1", "property": "self-trapping of a carrier as a small polaron", "of": {"carrier": "electron"}, "method": {"name": "r²SCAN supercell at one k-point, searched from several distortions in PBEsol, with the carrier's self-interaction avoided by taking its energy from an orbital of the distorted, neutral cell and its forces from a run with a twentieth of it", "program": "VASP 6.6.1, with our DFT code for the permittivities", "known_error": "In 34 cases in oxides and halides, of which only three were free holes, it agreed with measurement on whether a carrier traps itself."}, "notes": ["Only a few of the crystal's bonds and sites were distorted, so a trap elsewhere isn't ruled out."], "caution": "Some of these results are doubtful; see the notes after them.", "values": {"trapping_energy_eV": 0.0}, "structure": {"cell": {"a": 10.183, "b": 28.373, "c": 10.474}, "sites": [["La", "4a", 0, 0.0413, 0], ["La", "4a", 0, 0.234, 0.4611], ["La", "4a", 0, 0.31, 0.9804], ["La", "4a", 0, 0.4187, 0.575], ["Si", "8b", 0.1608, 0.0807, 0.3981], ["Si", "8b", 0.1707, 0.4336, 0.2164], ["Si", "8b", 0.1712, 0.1785, 0.1899], ["Si", "8b", 0.1772, 0.1649, 0.8569], ["P", "4a", 0, 0.0429, 0.2981], ["P", "4a", 0, 0.0774, 0.7182], ["P", "4a", 0, 0.1554, 0.7239], ["P", "4a", 0, 0.2267, 0.1732], ["P", "4a", 0, 0.3173, 0.6979], ["P", "4a", 0, 0.3455, 0.3666], ["P", "4a", 0, 0.4257, 0.9362], ["P", "4a", 0, 0.4683, 0.113], ["P", "8b", 0.1537, 0.0478, 0.5964], ["P", "8b", 0.1553, 0.3547, 0.223], ["P", "8b", 0.1604, 0.458, 0.8238], ["P", "8b", 0.1653, 0.2669, 0.6898], ["P", "8b", 0.1995, 0.4707, 0.4014], ["P", "8b", 0.2035, 0.156, 0.3953], ["P", "8b", 0.2053, 0.1233, 0.0386], ["P", "8b", 0.2063, 0.2415, 0.8851]], "relaxed_in": "r²SCAN", "starting_structure": "a calculated one from the Materials Project"}, "ground_state": {"method": "r²SCAN", "program": "our DFT code", "energy_above_hull_meV_per_atom": 0, "magnetic_order": "none"}, "notes_on_the_results": {"notes": ["The supercell has 72 atoms, and its images lie 10.2 Å apart. In that cell, at one mean-value k-point, away from Γ, VASP relaxed three starting distortions with PBEsol, in which none bound the electron, and then the likeliest of them with r²SCAN. In r²SCAN, at that k-point, the undistorted cell's lowest empty orbital is 55% on P, 34% on La and 10% on Si, counting only what lies within spheres about the atoms, which would miss much of it if it is s-like.", "No self-trapped electron was found. From the likeliest starting structure it spread too far to count as localised in both functionals, even when the forces that it exerts on the atoms were artificially increased. So the trapping energy is given as 0. A large polaron, wider than the cell, isn't ruled out.", "A starting distortion around a single atom was calculated for La, and for no other element. Much of the conduction-band bottom lies on La, whose 4f levels r²SCAN puts too low, so the result is less certain than usual.", "The remaining notes are on the crystal's structure and ground state.", "At its size, the gap in r²SCAN is typically 20 to 40% too narrow, by our tests, and can be under half the real one."]}, "run_times": {"this_property": ["Our DFT code, r²SCAN single point (72 atoms, 15 k-points): 26 s on 16 vCPUs (AMD EPYC).", "Our DFT code, r²SCAN DFPT Γ-point phonons, permittivity and Born charges with their ground state (72 atoms, 3×3×3 k-mesh, further k-points of its own for the field's response): 34 min on 16 vCPUs (AMD EPYC)."]}}